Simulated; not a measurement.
{"formula": "C2H5KN3O3PS2", "space_group": "P-1", "property": "relaxed structure and formation energy", "method": {"name": "r²SCAN+rVV10", "program": "dft", "known_error": "On molecular and organic crystals with hydrogen in our tests, none with a Hubbard U, it put 14 formation energies 0.1 eV per atom below their measured enthalpies, and made volumes 5% too small, on average. Its competing phases and elements may have used one too. Put on one zero, their energies agreed within 0.13 meV per atom in nine of ten, but about one magnetic run in fifty ended in another state."}, "notes": ["A learned potential took the relaxation's first steps, and DFT finished it. No distortion of lower symmetry was looked for, except any that an order of spins or orbitals brings, so the crystal may be unstable against one.", "The hull is built from a list of measured and predicted phases of these elements, in the same method. Most of those were relaxed by a learned potential and then loosely by DFT, which in a few left the potential's cell as it was.", "The formation energy leaves out zero-point energy, which matters with so much hydrogen, and in our tests those of compounds rich in N–H bonds lay 0.06 to 0.19 eV per atom below their measured enthalpies.", "An organic compound can lie far above the hull and still keep, since its bonds change only over high barriers.", "The groups are judged by their atoms' distances, and leave out bonds to metals.", "A label such as C1 counts that element's sites, in the structure's order.", "Our list of phases has no other structure of this formula, so none was compared.", "The gap in r²SCAN+rVV10 is typically 20 to 30% too narrow, by our tests."], "values": {"formation_energy_eV_per_atom": -0.807, "energy_above_hull_meV_per_atom": 96, "cohesive_energy_eV_per_atom": 4.38, "band_gap_eV": 3.86, "gap_is_direct": false, "least_direct_gap_eV": 3.94, "density_g_per_cm3": 1.92, "volume_Å3_per_atom": 12.89, "magnetic_order": "none", "covalent_groups_of_non_metals_per_formula_unit": {"C2H3N3O2PS2": 1, "H2O": 1}, "dimensions_of_bonding": 3, "is_polar": false, "nearest_neighbours_Å": {"O–H": 0.98, "N–H": 1.03, "C–O": 1.23, "P–N": 1.7, "P–S": 1.96, "K–O": 2.67}, "neighbours": {"K": "3 O (1 at 2.67, 1 at 2.71 and 1 at 2.72 Å) and 4 S at 3.23 to 3.58 Å", "C1 and C2": "1 O at 1.23 to 1.24 Å and 2 N at 1.35 to 1.38 Å", "P": "2 N at 1.70 Å (96° apart) and 2 S at 1.96 and 1.98 Å", "O1 and O2": "1 C at 1.23 to 1.24 Å and 1 K at 2.67 to 2.72 Å", "O3": "2 H at 0.98 Å (105° apart) and 1 K at 2.71 Å", "N1": "1 H at 1.03 Å and 2 C at 1.38 Å (C–N–C 127°)", "N2 and N3": "1 H at 1.03 Å, 1 C at 1.35 to 1.36 Å and 1 P at 1.70 Å (C–N–P 123 to 124°)", "H1, H3 and H5": "1 N at 1.03 Å, facing 1 O at 1.78 to 1.83 Å (N–H···O 162 to 179°)", "H2": "1 O at 0.98 Å, facing 1 S at 2.23 Å (O–H···S 171°)", "H4": "1 O at 0.98 Å, facing 1 S at 2.28 Å (O–H···S 173°)", "S1 and S2": "1 P at 1.96 to 1.98 Å and 2 K at 3.23 to 3.58 Å"}, "shortest_distances_of_other_pairs_Å": {"K–C": 3.61, "K–N": 3.82}, "lowest_mixture_of_other_formulas": [{"formula": "(NH4)4P2O7", "space_group": "C2/c", "share_of_atoms": 0.379, "formation_energy_eV_per_atom": -1.087, "structure_is_from": "the Materials Project"}, {"formula": "KPO3NH3", "space_group": "P2_1/c", "share_of_atoms": 0.255, "formation_energy_eV_per_atom": -1.572, "structure_is_from": "the Materials Project"}, {"formula": "C", "share_of_atoms": 0.118}, {"formula": "N2", "space_group": "P4_2/mnm", "share_of_atoms": 0.096, "formation_energy_eV_per_atom": -0.047, "structure_is_from": "the Materials Project"}, {"formula": "K2S5", "space_group": "P2_12_12_1", "share_of_atoms": 0.061, "formation_energy_eV_per_atom": -0.723, "structure_is_from": "the Materials Project"}, {"formula": "S", "share_of_atoms": 0.057}, {"formula": "K3PS4", "space_group": "Pnma", "share_of_atoms": 0.035, "formation_energy_eV_per_atom": -1.195, "structure_is_from": "the Materials Project"}], "energy_above_that_mixture_meV_per_atom": 96}, "structure": {"cell": {"a": 6.591, "b": 6.744, "c": 10.273, "alpha": 89.79, "beta": 75.93, "gamma": 81.79}, "sites": [["K", "2i", 0.1599, 0.3774, 0.2155], ["C", "2i", 0.2089, 0.9686, 0.6238], ["C", "2i", 0.3056, 0.2896, 0.53], ["P", "2i", 0.4112, 0.1792, 0.761], ["O", "2i", 0.114, 0.8267, 0.6131], ["O", "2i", 0.2965, 0.4063, 0.4378], ["O", "2i", 0.4178, 0.6853, 0.8929], ["N", "2i", 0.1831, 0.1377, 0.5499], ["N", "2i", 0.3446, 0.9666, 0.7042], ["N", "2i", 0.4332, 0.3008, 0.614], ["H", "2i", 0.078, 0.1402, 0.4902], ["H", "2i", 0.3385, 0.5715, 0.9058], ["H", "2i", 0.3536, 0.8457, 0.7658], ["H", "2i", 0.3883, 0.7512, 0.9817], ["H", "2i", 0.4664, 0.5924, 0.4065], ["S", "2i", 0.1665, 0.3106, 0.9014], ["S", "2i", 0.3103, 0.8688, 0.1988]], "relaxed_in": "r²SCAN+rVV10", "before_relaxation": {"source": "a calculated one from the Materials Project", "space_group": "P-1", "cell": {"a": 6.761, "b": 7.028, "c": 10.513, "alpha": 89.99, "beta": 78.32, "gamma": 83.82}, "sites": [["K", "2i", 0.1665, 0.3592, 0.2113], ["C", "2i", 0.2, 0.9871, 0.6288], ["C", "2i", 0.307, 0.2909, 0.5304], ["P", "2i", 0.408, 0.1971, 0.7623], ["O", "2i", 0.1007, 0.8493, 0.6196], ["O", "2i", 0.3014, 0.4, 0.4368], ["O", "2i", 0.4175, 0.705, 0.8857], ["N", "2i", 0.1824, 0.1449, 0.5508], ["N", "2i", 0.3311, 0.9904, 0.7114], ["N", "2i", 0.433, 0.306, 0.6147], ["H", "2i", 0.079, 0.1426, 0.4901], ["H", "2i", 0.345, 0.5885, 0.8921], ["H", "2i", 0.3453, 0.8726, 0.7709], ["H", "2i", 0.3943, 0.7563, 0.976], ["H", "2i", 0.4684, 0.5888, 0.4051], ["S", "2i", 0.1791, 0.334, 0.8908], ["S", "2i", 0.3237, 0.8491, 0.1912]]}}, "notes_on_the_results": {"notes": ["Through its 1 O and 2 N, each C shares corners with 1 C (C–N–C 127°) and 1 P. Through its 2 N and 2 S, P shares corners with 2 C. That count leaves out K.", "The formation energy is relative to bcc K, graphite, black P (measured enthalpies usually start from red P or else from white P, which lies higher), O₂ molecules, N₂ molecules, H₂ molecules and orthorhombic S₈.", "The relaxed crystal is itself among the listed phases, one from the Materials Project, and the Materials Project or the COD lists a sample in its space group.", "No moments survive from a start with parallel spins.", "The band gap is indirect, from the zone-boundary point k = (0, 0, 0.5) to the zone-boundary point k = (0.5, 0, 0.5). The least direct gap lies at a point near k = (0.1, 0, 0.4). Here k is in the reciprocal axes of the conventional cell."]}, "run_times": {"relaxation_and_ground_state": ["The learned potential PET-MAD, first guess at the structure, which DFT may not use (34 atoms): 18 s on 4 vCPUs (Intel Xeon).", "r²SCAN+rVV10 single point, 2 runs (34 atoms): 9 s (24 k-points, spin-polarised) and 15 s (90 k-points) on 16 vCPUs (AMD EPYC).", "r²SCAN+rVV10 relaxation (34 atoms, 24 k-points, 8 steps): 21 s on 16 vCPUs (AMD EPYC).", "r²SCAN+rVV10 single point with band energies, 2 runs (34 atoms, 24 k-points): 11 s (bands at 44 k-points) and 20 s (bands at 109 k-points) on 16 vCPUs (AMD EPYC).", "Together these used 21 vCPU-minutes."]}}